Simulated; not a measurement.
{"formula": "SnO", "space_group": "P4/nmm", "property": "a dopant's or impurity's charge states, levels and formation energy", "of": {"defect": "interstitial K"}, "series": ["Guests between the atoms in SnO (P4/nmm)", "K between the atoms in different crystals"], "results": {"r²SCAN+rVV10": {"method": {"name": "r²SCAN+rVV10 supercell at one k-point, searched from several starting structures in PBEsol, corrected for its size, and set against HSE06's band edges, with the energies of the states that are stable or nearly so from a larger supercell of 100 atoms at four k-points", "program": "VASP 6.6.1 for the supercells and the alignment of the band edges, and our DFT code for the host's permittivities, gap in HSE06 and competing phases, with our own scripts for the search, the relaxations and the size correction", "known_error": "As it's run here, against 10 measured levels of interstitials (all in Si or Ge), this method was 0.08 eV off on average, or 7% of the gap (18% at worst), where guessing mid-gap is 27% off. Any that it didn't find in the gap (2) count as at its edge. That passed our mark. For impurities of all sorts it missed our pass mark in Ge, since it lacked over a fifth of the levels and it often mistook the change from one guest to another: 29 levels were 24% of the gap off on average, and mostly too high. The tests of the method as it's run here weren't blind: the calculation, and our rules for which values count, were refined after results on those cases had been seen, though nothing was fitted to them. Formation energies were checked only for 8 interstitial 3d metals in Si, and were 0.43 eV (16%) from measured ones on average, and mostly too low.", "formation_energies": "They are VASP's, all lowered by 0.05 eV, which is our DFT code's difference from it on single points at a charge of +1, each with its own elements. That is because VASP's PAW files here are lighter."}, "values": {"host_band_gap_in_HSE06_eV": 0.27, "stable_charges": [1, 0], "transition_levels": [{"charges": "+1/0", "rests_on": "a hydrogen-like model with r²SCAN's band mass", "above_valence_band_eV": 0.26, "below_conduction_band_eV": 0.01, "kind": "shallow donor"}], "formation_energy_with_fermi_level_at_valence_band_top_eV": {"+1": 3.81, "0": 4.07}, "formation_energy_with_fermi_level_in_mid_gap_eV": 3.95, "growth_for_these_energies": {"favours_the_defect": "most", "chemical_potentials_from_elements_at_0_K_eV": {"K": -1.5}, "in_equilibrium_with": ["the phases into which the crystal would decompose, in its place", "elemental Sn", "solid SnO₂ from the Materials Project", "solid K₂Sn₃O₇ from the Materials Project"]}}, "bader_charges": {"method": "Bader's partition of r²SCAN+rVV10's density in our DFT code, on VASP's structures and spins, in units of e. They are usually much smaller than formal charges.", "by_the_cell's_charge": {"+1": {"guest": 0.67, "nearest_neighbours": [{"element": "Sn", "count": 6, "mean_charge": 1.32, "in_the_perfect_crystal": 1.33}, {"element": "O", "count": 4, "mean_charge": -1.32, "in_the_perfect_crystal": -1.33}]}}}, "second_code": {"method": "Our DFT code repeated the stable states in r²SCAN+rVV10 as single points on VASP's structures and spins, with its own PAW files and its own energies of the elements. It then searched each for a lower electronic state, with the spin free and the atoms held. The structures, the band edges, any change in a larger supercell and any hydrogen-like estimate are taken from the first calculation, so those aren't checked.", "formation_energy_from_the_elements_in_mid_gap": {"VASP_eV": 2.49, "dft_eV": 2.44, "difference_as_percent": -1.9}, "search_by_charge": {"+1": "It found no state more than 0.05 eV lower."}}}, "HSE06": {"method": {"name": "HSE06 supercell at one k-point, with the atoms relaxed from where r²SCAN+rVV10 left them after a search in PBEsol, and corrected for its size, with r²SCAN+rVV10's changes of energy in a larger supercell of 100 atoms at four k-points", "program": "Our DFT code, after the semilocal runs in VASP 6.6.1, with our own scripts for the search, the relaxations and the size correction", "known_error": "As it's run here, against 9 measured levels of interstitials (all in Si or Ge), this method was 0.13 eV off on average, or 12% of the gap (28% at worst), where guessing mid-gap is 26% off. Any that it didn't find in the gap (2) count as at its edge. That missed our pass mark, since it lacked over a fifth of the levels. It gave no value for 1 more. For impurities of all sorts it missed our pass mark in Ge, since it lacked over a fifth of the levels and it often mistook the change from one guest to another: 30 levels were 24% of the gap off on average, and mostly too high. The tests of the method as it's run here weren't blind: the calculation, and our rules for which values count, were refined after results on those cases had been seen, though nothing was fitted to them."}, "values": {"host_band_gap_eV": 0.33, "stable_charges": [1, 0], "transition_levels": [{"charges": "+1/0", "rests_on": "a hydrogen-like model with r²SCAN's band mass", "above_valence_band_eV": 0.32, "below_conduction_band_eV": 0.01, "kind": "shallow donor"}]}}, "DD-RSH-CAM": {"method": {"name": "DD-RSH-CAM supercell at one k-point, with the atoms relaxed from where r²SCAN+rVV10 left them after a search in PBEsol, and corrected for its size, with r²SCAN+rVV10's changes of energy in a larger supercell of 100 atoms at four k-points", "program": "Our DFT code, after the semilocal runs in VASP 6.6.1, with our own scripts for the search, the relaxations and the size correction", "known_error": "As it's run here, against 9 measured levels of interstitials (all in Si or Ge), this method was 0.23 eV off on average, or 20% of the gap (54% at worst), and mostly too high, where guessing mid-gap is 26% off. Any that it didn't find in the gap (2) count as at its edge. That missed our pass mark, since it lacked over a fifth of the levels. It gave no value for 1 more. For impurities of all sorts it missed our pass mark in Ge, since it lacked over a fifth of the levels and it often mistook the change from one guest to another: 30 levels were 23% of the gap off on average, and mostly too high. The tests of the method as it's run here weren't blind: the calculation, and our rules for which values count, were refined after results on those cases had been seen, though nothing was fitted to them."}, "values": {"host_band_gap_eV": 0.56, "stable_charges": [1, 0], "transition_levels": [{"charges": "+1/0", "rests_on": "a hydrogen-like model with r²SCAN's band mass", "above_valence_band_eV": 0.55, "below_conduction_band_eV": 0.01, "kind": "shallow donor"}]}}}, "agreement": "The functionals r²SCAN+rVV10, HSE06 and DD-RSH-CAM agree that this defect can turn positive (a donor level), and that it is stable at a charge of +1 and 0. A level counts here however deep it is, and needn't dope the crystal. The one level that can be compared is (+1/0): r²SCAN+rVV10, HSE06 and DD-RSH-CAM make it shallow by the same hydrogen-like model, and differ by 2% of the gap. These results aren't independent: the hybrids start from r²SCAN+rVV10's structures and spins, or from each other's, and try no other charge, and r²SCAN+rVV10 takes HSE06's band edges.", "formation_energy_from_the_elements_in_mid_gap": {"about": "The guest comes from its element at 0 K, and any atom that it replaces returns to its own, so no compound limits their chemical potentials. The Fermi level is in the middle of HSE06's gap, and each method has its own lowest charge there. The elements have r²SCAN's structures and magnetic orders in each method, but for weak moments and moves worth under 0.05 eV, and any change that r²SCAN found in a larger supercell is added in each. Unless it's noted otherwise, the r²SCAN and rev-vdW-DF2 values are VASP's, shifted by our DFT code's difference from it on single points in r²SCAN. The HSE06 value comes from the same code and supercells as its levels, with no dispersion forces. The rev-vdW-DF2 value comes from single points in VASP on r²SCAN's structures and spins, at each charge within 0.5 eV of the lowest in r²SCAN. HSE06's and rev-vdW-DF2's formation energies haven't been checked against measurements.", "r²SCAN+rVV10": {"program": "VASP, shifted towards our DFT code", "charge": 1, "energy_eV": 2.44}, "HSE06": {"program": "our DFT code", "charge": 1, "energy_eV": 2.95, "by_charge_with_fermi_level_at_valence_band_top_eV": {"+1": 2.79}}, "rev-vdW-DF2": {"program": "VASP, shifted towards our DFT code", "charge": 1, "energy_eV": 2.61}, "agreement": {"on_the_sign": "they agree", "spread_eV": 0.51, "spread_as_percent_of_the_mean_size": 19}}, "explaining_quantities": {"about": "These are for the first supercell, and the charges that came out stable, except those whose energy is only an estimate. Each functional relaxes from the last one's structure, and stops once it's predicted to gain under 8 meV more (16 in r²SCAN, after its first step), so distances may be a few hundredths of an Å off its own minimum, or still the last one's. One k-point can split bonds that should be equal, by as much as 6% for a soft centre in a narrow gap, and so a splitting of that size doesn't show a real distortion. A guest's move off its site may be false too. Orbitals are Kohn–Sham ones at the supercell's one k-point, which misses the band edges, and count from that functional's own valence-band top with no correction for the cell's charge, so they aren't transition levels. The nearest atoms needn't all be bonded.", "host_band_edges_on_r²SCAN+rVV10's_structure_with_the_mean_potentials_aligned": {"r²SCAN+rVV10": {"valence_band_top_eV": 0.0, "conduction_band_bottom_eV": 0.03}, "HSE06": {"valence_band_top_eV": -0.16, "conduction_band_bottom_eV": 0.11}}, "host_static_permittivity_in_r²SCAN_principal_values": [12.6, 22.2, 22.2], "r²SCAN+rVV10": {"moments_and_shares": "within VASP's atomic spheres", "by_charge": {"+1": {"nearest_atoms_Å": {"O": [2.54, 2.54, 2.55, 2.56], "Sn": [2.82, 2.9, 2.91, 2.92, 2.92, 2.94]}, "largest_move_of_a_host_atom_Å": 0.74, "the_cell's_moment_μB": 0, "highest_filled_orbital": {"eV": -0.34, "percent_on_the_guest": 1}, "lowest_empty_orbital": {"eV": 1.06, "percent_on_the_guest": 2}}}}, "HSE06": {"moments_and_shares": "Hirshfeld's and Voronoi's, in our DFT code", "by_charge": {"+1": {"nearest_atoms_Å": {"O": [2.55, 2.55, 2.56, 2.57], "Sn": [2.83, 2.88, 2.91, 2.92, 2.92, 2.95]}, "largest_move_of_a_host_atom_Å": 0.73, "the_cell's_moment_μB": 0, "highest_filled_orbital": {"eV": -0.4, "percent_on_the_guest": 1}, "lowest_empty_orbital": {"eV": 1.44, "percent_on_the_guest": 2}}}}, "DD-RSH-CAM": {"moments_and_shares": "Hirshfeld's and Voronoi's, in our DFT code", "by_charge": {"+1": {"nearest_atoms_Å": {"O": [2.54, 2.54, 2.56, 2.57], "Sn": [2.79, 2.87, 2.91, 2.92, 2.92, 2.94]}, "largest_move_of_a_host_atom_Å": 0.68, "the_cell's_moment_μB": 0, "highest_filled_orbital": {"eV": -0.38, "percent_on_the_guest": 1}, "lowest_empty_orbital": {"eV": 1.69, "percent_on_the_guest": 2}}}}}, "structure": {"host": {"relaxed_in": "r²SCAN+rVV10", "relaxed_by": "our DFT code", "origin_choice": 2, "cell": {"a": 3.795, "c": 4.767}, "sites": [["Sn", "2c", 0.25, 0.25, 0.2403], ["O", "2a", 0.75, 0.25, 0]], "starting_structure": "a measured one from the Crystallography Open Database"}, "defect_in_r²SCAN+rVV10": {"supercell_vectors_Å": [[7.589, -3.795, 4.767], [3.795, 7.589, -4.767], [-3.795, 7.589, 4.767]], "the_16_nearest_atoms_from_the_guest_by_charge_Å": {"+1": [["O", 0.01, -1.93, -1.64], ["O", -0.02, 1.92, -1.66], ["O", 1.94, 0.0, -1.66], ["O", -1.94, -0.02, -1.67], ["Sn", -0.05, -0.06, 2.82], ["Sn", -0.01, -0.01, -2.9], ["Sn", -2.03, 2.02, -0.52], ["Sn", 2.04, 2.01, -0.54], ["Sn", 2.04, -2.03, -0.5], ["Sn", -2.05, -2.04, -0.52], ["O", 1.94, -0.01, 3.65], ["Sn", 0.02, 3.55, 2.17], ["O", -0.04, 1.87, 3.72], ["Sn", 3.61, 0.05, 2.13], ["Sn", 0.06, -3.61, 2.15], ["O", -2.01, -0.07, 3.7]]}}}, "notes": {"on all the methods": ["Charges from +1 to −1 were calculated, in a supercell of 48 atoms whose images lie 9.7 Å apart. There, at one mean-value k-point, away from Γ, VASP relaxed ten defect structures with PBEsol, and then, with r²SCAN+rVV10, the best at each charge that the defect held. A relaxation stops, often at its first step in the second functional, once it is predicted to gain under 4 meV more in the first or 8 meV in the second (16 after its first step), and that gain is counted. One that runs out of steps may have up to 50 meV left. The size correction (after Kumagai and Oba) uses a static permittivity of 13 to 22 by axis. That permittivity may not be converged. Of the structures in PBEsol, 4 began from random places, at a charge of +1. Where PBEsol left other forms near the best there, the lowest few were relaxed in r²SCAN+rVV10 too. That stage found no clearly lower state that is counted.", "At a charge of −1 at least one starting structure didn't settle, or moved atoms too far out for this cell, and is left out.", "Only its likeliest places and some random ones were calculated, so a lower one may have been missed.", "A guest that takes a host atom's site, and leaves that atom between the others, can count as this defect too, but the search often misses such forms. The values aren't compared with those of the two as separate defects, which may cost less.", "With so narrow a gap in r²SCAN the bands are far from parabolic, so the band mass is rough, and so is a shallow level's depth.", "Only the nearest neighbours are listed, so longer bonds may be left out.", "Every value leaves out spin–orbit coupling.", "The host was relaxed with its symmetry kept. On a coarser k-mesh that both codes took, VASP's gap with the supercell's PAW files differs from our DFT code's in HSE06 by +0.017 eV (+6.2%), and in DD-RSH-CAM by +0.030 eV (+8.4%).", "DD-RSH-CAM's share of exact exchange comes from the electronic permittivity in r²SCAN, and wasn't made self-consistent. Fitted to the screening in the random-phase approximation on r²SCAN's bands, its inverse range is 1.30 Å⁻¹.", "The search can still miss a lower structure. In 91 settled defects of a random sample, twelve further random starting structures at each charge that they held lowered the least energy at some Fermi level by over 0.1 eV in 11, in r²SCAN's first supercell. The median of those falls was 0.4 eV (17% of the gap), and the largest 1.9 eV. Counting unstable charges too, 27 of 424 states fell by over 0.1 eV. This record's values include no such further random structures.", "To scale any error here, 0.1 eV is 37% of this crystal's gap in HSE06. The tests and other runs of ours that the methods' notes cite mostly used earlier builds of the programs."], "on r²SCAN+rVV10": ["Aligned by the mean electrostatic potential, HSE06's valence-band top lies 0.16 eV below r²SCAN+rVV10's, and its conduction-band bottom 0.08 eV above r²SCAN+rVV10's, whose gap is 0.03 eV with the supercell's settings. Since its bands meet or nearly do, r²SCAN+rVV10's edges needn't be the same states as HSE06's, so whatever rests on them is rough. Unless it is said below, a deep level stays put while those edges move, so its depth changes by that edge's shift.", "With r²SCAN+rVV10, VASP also relaxed the states that are stable or nearly so in a larger supercell, of 100 atoms whose images lie 12.3 Å apart, and corrected them likewise. That changed their energies by −0.05 eV at +1. In that cell they and the perfect crystal were last relaxed with four k-points in place of one, which by itself changed their energies by up to 0.02 eV. The results include those changes, while the structures are the first cell's. Any other charge takes the change of the nearest one that was repeated. Counting from the valence-band top, the first cell alone gave (+1/0) shallow, about 0.011 eV from the conduction-band bottom by a hydrogen-like model.", "The level (+1/0) is shallow: no deeper state of its electron was found by a search that began in PBEsol, and a hydrogen-like model with a calculated band mass of 0.28 free-electron masses binds it by roughly 0.011 eV.", "At a charge of +1, it has 4 O at 2.55 Å and 6 Sn at 2.82 to 2.94 Å, and one Sn atom has moved 0.7 Å away from it.", "These energies put the crystal 40 meV per atom above its competing phases of other formulas, so it is taken as level with them, which narrows the chemical potentials' range or fixes them. From its element at 0 K, whatever else that would form, it costs 1.50 eV less.", "O₂ is taken as no richer than at 1000 K and 1 bar, and all else is at 0 K.", "The supercell's shape and volume were held, and the strain around this K reaches its images, so the formation energies may be too high or too low.", "The chemical potentials rest on energies at 0 K in r²SCAN+rVV10, by our DFT code, of the elements, the host and any competing phases, each relaxed within its symmetry and searched for lower magnetic states in small cells. Those phases were picked from lists of known and predicted crystals by earlier calculations and learned potentials' estimates, so one may have been missed. Unmeasured cells that seem to be only the host with a little of the guest weren't counted.", "The potentials depend on a compound of which our lists have no measured structure. If it isn't really so stable, the defect would usually cost less."], "on HSE06": ["Our DFT code then relaxed the perfect cell and two of the defect's structures in HSE06, on the same lattice but without dispersion forces. The perfect cell's atoms moved by up to 0.02 Å, which gained 0.05 eV, and the defect's structures were given the same moves beforehand. The valence-band top and the gap of 0.33 eV are HSE06's by our DFT code for the crystal's own cell, whose atoms were relaxed likewise, but on a k-mesh and with its symmetry kept. That widened the gap by 0.06 eV.", "At each structure's end our DFT code searched for a lower electronic state, with the net spin free. The atoms were held in that search, so it can miss a state that is lower only once they have moved. For the states that count it found none more than 0.03 eV lower.", "With r²SCAN+rVV10, VASP also relaxed the states that are stable or nearly so in a larger supercell, of 100 atoms whose images lie 12.3 Å apart, and corrected them likewise. That changed their energies by −0.05 eV at +1. In that cell they and the perfect crystal were last relaxed with four k-points in place of one, which by itself changed their energies by up to 0.02 eV. HSE06 wasn't run in that cell, and its energies at those charges are given the same changes. Any other charge takes the change of the nearest one that was repeated.", "As the Fermi level rises through the gap, the defect's charge goes from +1 to 0. (+1/0) is shallow: no deeper state of its electron was found, and a hydrogen-like model with a calculated band mass of 0.28 free-electron masses binds it by roughly 0.011 eV. No negative state was found to be stable in the gap.", "Counting from the valence-band top, the study from r²SCAN+rVV10's energies, in HSE06's gap of 0.27 eV on r²SCAN's structure, has (+1/0) shallow, about 0.011 eV from the conduction-band bottom by a hydrogen-like model.", "At a charge of +1, it has 4 O at 2.56 Å and 6 Sn at 2.83 to 2.95 Å, and one Sn atom has moved 0.7 Å away from it.", "In HSE06 some of the charge is in a band at a charge of 0, so that state is left out.", "The defect's own relaxation in HSE06 gained 0.01 eV at +1.", "These further numbers aren't settled. A state at a charge of 0 isn't counted, since some of the charge is in a band. If it is counted, then by HSE06's own states, at +1 and 0, (+1/0) lies 0.81 eV inside the conduction band. The energy of so spread an electron depends on the cell. At its one k-point, the perfect crystal's lowest empty level lies 1.14 eV above the conduction-band bottom, and the electron gains up to 0.16 eV by exchange with itself.", "A shallow level's depth isn't the hybrid's own, since the model takes the mass and permittivity that the study in r²SCAN used."], "on DD-RSH-CAM": ["Our DFT code then relaxed the perfect cell and two of the defect's structures in DD-RSH-CAM, on the same lattice but without dispersion forces. The perfect cell's atoms moved by up to 0.03 Å, which gained 0.26 eV, and the defect's structures were given the same moves beforehand. The valence-band top and the gap of 0.56 eV are DD-RSH-CAM's by our DFT code for the crystal's own cell, whose atoms were relaxed likewise, but on a k-mesh and with its symmetry kept. That widened the gap by 0.20 eV. DD-RSH-CAM's share of exact exchange falls from 100% at short range to 13% at long range, which is the inverse of the crystal's electronic permittivity, and is half way between at 0.4 Å.", "At each structure's end our DFT code searched for a lower electronic state, with the net spin free. The atoms were held in that search, so it can miss a state that is lower only once they have moved. For the states that count it found none more than 0.03 eV lower.", "With r²SCAN+rVV10, VASP also relaxed the states that are stable or nearly so in a larger supercell, of 100 atoms whose images lie 12.3 Å apart, and corrected them likewise. That changed their energies by −0.05 eV at +1. In that cell they and the perfect crystal were last relaxed with four k-points in place of one, which by itself changed their energies by up to 0.02 eV. DD-RSH-CAM wasn't run in that cell, and its energies at those charges are given the same changes. Any other charge takes the change of the nearest one that was repeated.", "As the Fermi level rises through the gap, the defect's charge goes from +1 to 0. (+1/0) is shallow: no deeper state of its electron was found, and a hydrogen-like model with a calculated band mass of 0.28 free-electron masses binds it by roughly 0.011 eV. No negative state was found to be stable in the gap.", "Counting from the valence-band top, the study from r²SCAN+rVV10's energies, in HSE06's gap of 0.3 eV, has (+1/0) shallow, about 0.011 eV from the conduction-band bottom by a hydrogen-like model.", "At a charge of +1, it has 4 O at 2.55 Å and 6 Sn at 2.79 to 2.94 Å.", "In DD-RSH-CAM some of the charge is in a band at a charge of 0, so that state is left out.", "The defect's own relaxation in DD-RSH-CAM gained 0.02 eV at +1.", "These further numbers aren't settled. A state at a charge of 0 isn't counted, since some of the charge is in a band. If it is counted, then by DD-RSH-CAM's own states, at +1 and 0, (+1/0) lies 0.71 eV inside the conduction band. The energy of so spread an electron depends on the cell. At its one k-point, the perfect crystal's lowest empty level lies 1.17 eV above the conduction-band bottom, and the electron gains up to 0.26 eV by exchange with itself.", "A shallow level's depth isn't the hybrid's own, since the model takes the mass and permittivity that the study in r²SCAN used. In our tests on oxides of Zn, Cd or main-group metals, DD-RSH-CAM's gap was usually wider than the measured one, in nine of them by 0.7 eV on average. So this gap may be too wide, and levels may lie nearer one edge or both than is given."]}, "run_times": ["HSE06 single point, with a search for lower states, in our DFT code (48 atoms): 163 s on 8 vCPUs (AMD EPYC).", "HSE06 relaxation, with a search for lower states, in our DFT code, 3 runs (48 to 49 atoms): 127 to 1,251 s each on 8 vCPUs (AMD EPYC, Intel Xeon).", "HSE06 band edges of the host in our DFT code (4 atoms): 5 s on 16 vCPUs (AMD EPYC).", "HSE06 relaxation of the host's own cell in our DFT code (4 atoms): 30 s on 8 vCPUs (Intel Xeon).", "HSE06 band edges of the host in our DFT code (4 atoms): 15 s on 8 vCPUs (AMD EPYC).", "DD-RSH-CAM single point, with a search for lower states, in our DFT code (48 atoms): 249 s on 8 vCPUs (AMD EPYC).", "DD-RSH-CAM relaxation, with a search for lower states, in our DFT code, 3 runs (48 to 49 atoms): 233 to 1,099 s each on 8 vCPUs (AMD EPYC, Intel Xeon).", "DD-RSH-CAM band edges of the host in our DFT code (4 atoms): 12 s on 16 vCPUs (AMD EPYC).", "DD-RSH-CAM relaxation of the host's own cell in our DFT code (4 atoms): 20 s on 8 vCPUs (AMD EPYC).", "DD-RSH-CAM band edges of the host in our DFT code (4 atoms): 45 s on 8 vCPUs (Intel Xeon).", "HSE06 single point of a reference in our DFT code (1 atoms): 16 s on 8 vCPUs (AMD EPYC).", "r²SCAN+rVV10 single point, with a search for lower states, in our DFT code, 2 runs (48 to 49 atoms): 29 to 37 s each on 8 vCPUs (AMD EPYC, Intel Xeon).", "r²SCAN+rVV10 single point of a reference in our DFT code (1 atoms): 6 s on 8 vCPUs (AMD EPYC)."]}